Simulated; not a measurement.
{"formula": "NpI4", "space_group": "C2/c", "property": "band gap", "method": {"name": "HSE06, without phonons or spin–orbit coupling", "program": "dft", "known_error": "We have no test on such magnets, and in our tests on four magnetic dioxides of actinides HSE06 missed the measured gap by 0.3 eV on average."}, "notes": ["Whether the gap is direct is judged in the zone of the magnetic cell, which is twice as large as the crystal's primitive cell and folds its bands.", "Spin–orbit coupling, which is left out, splits a partly filled f shell, and may change this gap markedly.", "The remaining notes are on the crystal's structure and ground state.", "A partly filled 5f shell has several states in r²SCAN, and a calculation can end in one that is up to 0.1 eV per atom above the lowest, with another gap and another ranking of the magnetic orders.", "The ground state's moments on neptunium are the spins alone, without the orbital moments that spin–orbit coupling brings. The real moments on neptunium, and their order, may be quite different, or they may vanish.", "r²SCAN puts the filled 5f levels of neptunium too high and the empty ones too low, so the real gap may be much wider than r²SCAN's, as it was by 1.5 to 2 eV in our tests of three dioxides.", "r²SCAN+rVV10 can choose the wrong magnetic order, or give one to a crystal that really has none."], "caution": "The crystal's structure or ground state is in some doubt; see the notes after the results.", "structure": {"cell": {"a": 13.83, "b": 8.418, "c": 7.524, "beta": 90.66}, "sites": [["Np", "4e", 0, 0.1455, 0.25], ["I", "8f", 0.124, 0.1216, 0.9173], ["I", "8f", 0.1299, 0.3772, 0.401]], "relaxed_in": "r²SCAN+rVV10", "starting_structure": "a calculated one from the Alexandria database"}, "values": {"band_gap_eV": 1.53, "gap_type": "indirect, but nearly direct", "least_direct_gap_eV": 1.55, "band_gap_with_spin_orbit_eV": null}, "ground_state": {"method": "r²SCAN+rVV10", "program": "dft", "energy_above_hull_meV_per_atom": 28, "band_gap_eV": 0.78, "band_gap_with_spin_orbit_eV": 0.77, "magnetic_order": "antiferromagnetic"}, "notes_on_the_results": {"notes": ["HSE06 with spin–orbit coupling isn't set up here for magnets. The change that the coupling makes in r²SCAN+rVV10 would leave a gap of 1.52 eV, but what it does to this partly filled shell there needn't hold in HSE06.", "The remaining notes are on the crystal's structure and ground state.", "The ground state's band edges weren't searched for again with spin–orbit coupling, so its gap with that may be too wide."]}, "run_times": {"this_property": ["HSE06 single point with band energies, 2 runs (20 atoms, 8 k-points, bands at 4 k-points, spin-polarised): 27 to 61 min each on 32 vCPUs (Intel Xeon).", "PBEsol+U single point, 2 runs (20 atoms, 4 k-points, spin-polarised): 21 to 23 min each on 4 vCPUs (Intel Xeon).", "PBEsol+U search for the lowest filling of the orbitals (20 atoms, 4 k-points, spin-polarised, light settings): 13 min on 4 vCPUs (Intel Xeon).", "Together these used 51 vCPU-hours."]}}